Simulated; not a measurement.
{"step": "C6H6* → cyclo[CCHCHCHCHCH]* + H*", "abbreviations": {"C6H6": "benzene, C6H6"}, "face": "Rh(100)", "about": "Part of a network of reactions for the thermal atomic layer deposition of Rh on itself. The slab was cut from the crystal at rev-vdW-DF2's lattice (a = 3.811 Å), and is 7.6 Å thick, with its lowest 60% of atoms held. In rev-vdW-DF2 its surface energy is 14% above that of the lowest face that was tried, (111). In rev-vdW-DF2's tests of this slab with Cl, CO and an adatom, a finer k-mesh than the energies' moved an energy of adsorption by up to 0.01 eV (0.6%), a wider cell (where the site was the same) by 0.007 eV (0.4%), and more held layers by 0.02 eV (1.1%), where the percentages are of those energies' mean size.", "method": "Plane-wave PAW DFT in our DFT code. rev-vdW-DF2 made the structures and vibrations, from starts that learned potentials proposed, and r²SCAN+rVV10, optB88-vdW and RPBE are single points on those structures. optB88-vdW is close kin to rev-vdW-DF2, so their agreement shows little, and RPBE has no dispersion, so it binds large fragments too weakly. A star marks what is adsorbed. Each fragment is alone in its cell on a clean face, where a film that grows is crowded and rough. Energies are electronic, with no zero-point energy unless they say so. The slab is Rh80, with its lowest 48 atoms held, in a cell of 1.16 nm² by 25 Å, with a dipole correction. Its k-mesh is 2×2 shifted for structures and 3×3 for energies, which are extrapolated from a Gaussian smearing of 0.2 eV. Each energy had a search for lower electronic states. rev-vdW-DF2's also tested for a magnet, and the other methods have spin only where it found one. Wavenumbers are with the slab held still, so by the reduced mass the stretch of a bond to one of its atoms is too low, by up to about half where that atom is much the lighter. Reactants and products are each at their lowest found, and apart, from runs that aren't among those timed here. Free molecules and solids were relaxed in rev-vdW-DF2 too, in cells and meshes of their own, and each method has one cutoff for them and the slab. Atoms count as bonded within 1.22 times the sum of their covalent radii plus 0.1 Å, and hollows of different stacking aren't told apart.", "search": "The learned potential PET-MAD began 18 scans and 40 guesses with the bonds half made, and refined the lowest, which it also tried at 24 other places. Another learned potential climbed from 32 copies of the lowest tops. DFT tried 2 of the lowest paths, and a lower one may exist. Moves between sites and conformers are taken to be faster than the step. One calculator jumped between all these structures, which is the likely cause of any warning on its trajectory's energy.", "known_errors": ["Against 15 barriers of small molecules on Ru, Rh, Ir and NiAl, derived from measurements (three are those of functionals that match molecular beams, one of them RPBE), the mean absolute error was 0.41 eV (46% of the mean size) in rev-vdW-DF2, 0.50 (55%) in r²SCAN+rVV10, 0.35 (39%) in optB88-vdW and 0.16 (18%) in RPBE. On average rev-vdW-DF2 put the 7 from the gas 0.56 eV (77%) too low, the 5 splittings on the surface 0.29 eV (31%) too low and the 3 recombinations 0.28 eV (22%) too high. In rev-vdW-DF2, 29 differences between them of over 0.2 eV (0.87 on average) were 58% off, and 86% had the right sign. So rev-vdW-DF2 missed our pass mark (0.2 eV and 25%, with differences under 50% off and 85% right in sign). RPBE met it. Trends between faces are barely tested. No measured case had a halogen, a precursor or a large ligand, or was on Mo or a silicide.", "A random 162 steps were searched again on PET-MAD alone, about three times as hard and from another seed. In rev-vdW-DF2 its top was over 0.1 eV lower (about 14% of a typical barrier) in 24, and that much higher in 11. Only 10 of the lower ones were converged saddles that lead to the products, and those were at most 0.5 eV lower.", "As a test of the program alone, VASP made r²SCAN+rVV10 single points on the same structures for 1099 steps of smaller fragments without spin. Its barriers differed from our DFT code's by a mean 0.004 eV (0.6% of their mean size), and by at most 0.03."], "outcome": "The top is a saddle that was converged on DFT's forces, with a negative curvature along its mode. DFT relaxations from its two sides gave the structures before and after it. Those could stop at 0.05 eV/Å, so either may be a shelf and no true minimum.", "top_above_the_reactants_eV": {"rev-vdW-DF2": 1.38, "r²SCAN+rVV10": 1.39, "optB88-vdW": 1.46, "RPBE": 1.45, "range": "0.08 eV, 6% of their mean size (0.08 eV without RPBE)"}, "top_above_the_free_molecule_eV": {"rev-vdW-DF2": -1.53, "r²SCAN+rVV10": -1.97, "optB88-vdW": -1.3, "RPBE": 0.25, "range": "2.22 eV, 176% of their mean size (0.67 eV without RPBE)", "signs": "differ, but only by RPBE's"}, "reaction_energy_eV": {"rev-vdW-DF2": 0.91, "r²SCAN+rVV10": 0.87, "optB88-vdW": 0.97, "RPBE": 0.98, "range": "0.11 eV, 12% of their mean size (0.10 eV without RPBE)", "signs": "agree"}, "rates": {"about": "By transition-state theory, at kT/h over the highest in free energy of the top and the two sides, with no tunnelling, diffusion or count of equivalent paths. Where two fragments meet, a constant is per site, and is to be multiplied by both coverages. The adsorbate's atoms vibrate harmonically on a rigid slab, with imaginary modes and those under 50 cm⁻¹ raised to that, which understates the entropy of what is loosely bound.", "°C": [200, 300, 400], "forward": {"rev-vdW-DF2_zero_point_change_to_the_top_eV": -0.19, "rev-vdW-DF2_prefactor_over_the_top_at_300_°C_per_s": "4.1e+12", "log10_rate_constant_per_s": {"rev-vdW-DF2": [-0.2, 2.1, 3.8], "r²SCAN+rVV10": [-0.2, 2.1, 3.7], "optB88-vdW": [-1.0, 1.4, 3.2], "RPBE": [-1.0, 1.5, 3.2], "range": [0.8, 0.7, 0.6], "range_without_RPBE": [0.8, 0.7, 0.6]}}, "backward": {"rev-vdW-DF2_zero_point_change_to_the_top_eV": -0.01, "rev-vdW-DF2_prefactor_over_the_top_at_300_°C_per_s": "6.7e+12", "log10_rate_constant_per_s": {"rev-vdW-DF2": [7.9, 8.8, 9.4], "r²SCAN+rVV10": [7.4, 8.4, 9.1], "optB88-vdW": [7.7, 8.6, 9.3], "RPBE": [7.8, 8.8, 9.4], "range": [0.5, 0.4, 0.3], "range_without_RPBE": [0.5, 0.4, 0.3]}}, "from_the_gas": {"about": "Of an ideal gas that is trapped at every collision, and then either leaves or takes this step, on 15 sites a nm².", "collisions_per_site_and_s_at_10_Pa": [9100.0, 8300.0, 7700.0], "log10_chance_per_collision": {"rev-vdW-DF2": [0.0, 0.0, 0.0], "r²SCAN+rVV10": [0.0, 0.0, 0.0], "optB88-vdW": [0.0, 0.0, 0.0], "RPBE": [-5.2, -4.9, -4.7], "range": [5.2, 4.9, 4.7], "range_without_RPBE": [0.0, 0.0, 0.0]}}}, "in_rev-vdW-DF2": {"apart": {"C6H6*": "C to 1 Rh (×6)", "cyclo[CCHCHCHCHCH]*": "C to 2 Rh; C to 1 Rh (×5)", "H*": "H to 2 Rh"}, "along_the_path": {"before": {"eV_against_the_top_on_the_structures_mesh": -1.33, "parting_C3–H4_Å": 1.09, "bonded": "C to 2 Rh (×2); C to 1 Rh (×4)"}, "top": {"eV_against_the_top_on_the_structures_mesh": 0.0, "parting_C3–H4_Å": 1.7, "bonded": "C to 1 Rh (×5); C to 2 Rh; H to 1 Rh"}, "after": {"eV_against_the_top_on_the_structures_mesh": -0.43, "parting_C3–H4_Å": 2.67, "bonded": "C to 1 Rh (×5); C to 2 Rh; H to 2 Rh"}}, "at_the_top": {"bonds_to_the_slab_Å": {"C1–Rh(s)": [2.1], "C3–Rh(s)": [1.99, 2.29], "H4–Rh(s)": [1.62], "C5–Rh(s)": [2.15], "C7–Rh(s)": [2.18], "C9–Rh(s)": [2.23], "C11–Rh(s)": [2.25]}, "own_bonds_Å": {"C1–C3": 1.44, "C3–C5": 1.47, "C5–C7": 1.46, "C7–C9": 1.43, "C1–C11": 1.44, "C9–C11": 1.46}, "bader_charge_e": -0.23, "bader_charges_e": {"C1": -0.07, "C3": -0.15, "C5": -0.08, "C7": -0.07, "C9": -0.07, "C11": -0.07}, "work_function_eV": {"clean": 5.37, "with_it": 4.54}, "d_band_centre_of_the_bonded_atoms_when_clean_eV": -1.69, "largest_move_of_a_slab_atom_Å": 0.26, "wavenumbers_cm-1": "777i 109 152 158 278 335 351 387 444 492 548 561 607 737 763 796 846 855 893 921 952 975 1068 1112 1176 1277 1317 1331 1374 1403 1844 2961 3044 3056 3066 3070", "structure_Å": "C1 0.00 0.00 2.22; H2 -0.03 -1.04 2.56; C3 -1.14 0.69 1.68; H4 -2.57 -0.22 1.76; C5 -1.36 2.13 1.93; H6 -2.26 2.38 2.51; C7 -0.15 2.91 2.18; H8 -0.25 3.91 2.60; C9 1.12 2.25 2.19; H10 1.99 2.80 2.55; C11 1.20 0.79 2.25; H12 2.12 0.34 2.62; Rh(s) 0.53 0.19 0.19; Rh(s) -2.31 0.09 0.20; Rh(s) -2.13 2.85 0.06; Rh(s) 0.60 2.95 0.14"}}, "notes": ["No barrier was sought between the gas and its adsorbed state."], "run_times": ["a search for a fragment's poses with the learned potential PET-MAD (92 atoms): 657 s on 16 vCPUs (Intel Xeon).", "a search for a step's saddles with the learned potential PET-MAD (92 atoms): 855 s on 16 vCPUs (Intel Xeon).", "rev-vdW-DF2 search for a saddle and its ends in our DFT code, with the learned potential PET-MAD choosing the steps (92 atoms): 1,168 s on 16 vCPUs (Intel Xeon).", "rev-vdW-DF2 relaxation of a slab in our DFT code (80 atoms): 67 s on 16 vCPUs (Intel Xeon).", "rev-vdW-DF2 single point on a slab in our DFT code, with a search for lower electronic states, 3 runs (80 to 92 atoms): 36 to 509 s each on 16 vCPUs (AMD EPYC).", "r²SCAN+rVV10 single point on a slab in our DFT code, with a search for lower electronic states, 2 runs (80 to 92 atoms): 157 to 396 s each on 16 vCPUs (AMD EPYC, Intel Xeon).", "optB88-vdW single point on a slab in our DFT code, with a search for lower electronic states, 2 runs (80 to 92 atoms): 80 to 129 s each on 16 vCPUs (AMD EPYC, Intel Xeon).", "RPBE single point on a slab in our DFT code, with a search for lower electronic states, 2 runs (80 to 92 atoms): 153 to 159 s each on 16 vCPUs (Intel Xeon).", "searches for saddles and their ends with a learned potential, and not DFT (92 atoms): 18 s on one shared H100.", "rev-vdW-DF2 force constants of an adsorbate by finite differences in our DFT code, 2 runs (92 atoms): 1,555 to 2,195 s each on 16 vCPUs (Intel Xeon)."]}